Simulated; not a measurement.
{"formula": "SmDyBr3", "space_group": "C2/m", "property": "refractive index and optical absorption", "method": {"name": "r²SCAN+rVV10 by independent particles, moved to HSE06's gap, without excitons, local fields, phonons or spin–orbit coupling", "program": "our DFT code", "known_error": "We have no test with 4f electrons held in the core, and in our tests on 54 other crystals with direct gaps over 1.2 eV, it missed the refractive index measured below the gap by 3% on average."}, "notes": ["The 4f electrons of Sm and Dy are held in the core, so every transition from or to them is missing, and the real crystal can absorb light below these onsets.", "The onsets share the error of HSE06's gap. In our tests on six semiconductors with 4f electrons in the core, HSE06's gap was narrower than the measured one, mostly an edge of absorption, by 0.35 eV on average and by up to 0.6.", "Coordinates of k are in the reciprocal axes of the conventional cell.", "The remaining notes are on the crystal's structure and ground state.", "Sm and Dy are calculated as trivalent, with their 4f electrons held in the core, so those moments and levels are left out. Their PAW files are pslibrary's, regenerated with an added f projector that was set by agreement with VASP."], "caution": "The crystal's structure or ground state is in some doubt; see the notes after the results.", "structure": {"cell": {"a": 16.235, "b": 3.927, "c": 10.768, "beta": 118.99}, "sites": [["Sm", "4i", 0.136, 0, 0.2882], ["Dy", "4i", 0.4174, 0, 0.0481], ["Br", "4i", 0.0505, 0, 0.7366], ["Br", "4i", 0.2269, 0, 0.1156], ["Br", "4i", 0.3441, 0, 0.4869]], "relaxed_in": "r²SCAN+rVV10", "starting_structure": "a calculated one from the Alexandria database"}, "values": {"refractive_index_at_long_wavelengths": 2.76, "electronic_permittivity": 7.6, "refractive_index_at_589_nm": 2.34, "refractive_index_at_589_nm_by_polarisation": {"at 9° from a": 1.81, "nearly perpendicular to the ab plane": 2.78, "along b": 2.39}, "birefringence_at_long_wavelengths": 0.291, "birefringence_at_589_nm": 0.965, "abbe_number": null, "onset_of_direct_absorption_at_1_per_μm_eV": 1.29, "onset_above_band_gap_eV": 0.16, "onset_of_direct_absorption_at_10_per_μm_eV": 1.41, "direct_absorption_at_589_nm_per_μm": 22, "efficiency_of_an_ideal_solar_cell_0.5_μm_thick_by_direct_absorption_percent": 28.0}, "ground_state": {"method": "r²SCAN+rVV10", "program": "our DFT code", "energy_above_hull_meV_per_atom": 0, "magnetic_order_without_4f_moments": "none"}, "notes_on_the_results": {"notes": ["Every transition is moved up by 0.40 eV, which makes the least direct gap 1.23 eV, as in HSE06. The band gap in HSE06 is 1.13 eV, and without phonons nothing is absorbed between the two.", "The transition across r²SCAN+rVV10's least direct gap, at a point near k = (0.01, 0.36, 0), is weak: its Kane energy 2|p|²/m is 0.01 eV, as a mean over polarisations. No transition at that point up to 3.0 eV higher has a mean Kane energy of 1 eV.", "Some polarisation reaches 1 per μm at 1.26 eV, and at 1.36 eV all of them do, a spread of 0.10 eV. The first polarisation lies at 29° from c and the last at 51° from a, 83° apart.", "Up to 8 eV, the mean ε₂, smoothed by 0.1 eV, has peaks of 8.1 at 1.8 eV and 6.9 at 2.4 eV.", "Light of 589 nm lies above the direct gap, so the index there is the real part of a complex one, which we haven't tested and which can change fast with the wavelength. The mean index doesn't rise from 656 nm to 486, where it is 2.61 and 2.16, so it has no Abbe number.", "Sunlight (AM1.5G) offers 43.6 mA/cm² above the band gap of 1.13 eV, of which a film 500 nm thick on a mirror, with no reflection at its front, absorbs 36.7 by direct transitions. With only the radiative loss of a perfect absorber with that gap, a film's efficiency would be 28.0%.", "The remaining notes are on the crystal's structure and ground state.", "The crystal's strongest bonds, judged by their lengths, formed layers before its relaxation, and now form a three-dimensional network.", "Sm's empty 4f level may really lie below the conduction band, and narrow the gap. Sm is really divalent in salts such as its diiodide, but is held trivalent here. This crystal's salt-forming anions can't take three electrons from each Sm, so it may really hold Sm²⁺, with another gap, volume and energy, or lie above a mixture that does. Dy is really divalent in salts such as its diiodide, but is held trivalent here. This crystal's salt-forming anions can't take three electrons from each Dy, so it may really hold Dy²⁺, with another gap, volume and energy, or lie above a mixture that does."]}, "run_times": {"this_property": ["Our DFT code, HSE06 single point with band energies (10 atoms, 81 k-points, bands at 10 k-points): 8.4 min on 16 vCPUs (Intel Xeon).", "Our DFT code, r²SCAN+rVV10 single point with independent-particle optics (10 atoms, 108 k-points, 116 bands, k·p interpolation between the k-points): 1.9 min on 4 vCPUs (Intel Xeon).", "Our DFT code, r²SCAN+rVV10 single point with independent-particle optics (10 atoms, 108 k-points, 1 k-point for the optics, 37 empty bands): 65 s on 4 vCPUs (Intel Xeon).", "Together these used 2.5 vCPU-hours."]}}